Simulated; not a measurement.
{"formula": "Ru2GaSn", "space_group": "Fm-3m", "property": "Bader charges", "method": {"name": "r²SCAN, with Bader's analysis of the density", "program": "our DFT code", "known_error": "In our tests on over 100 crystals, our DFT code's and VASP's mean charges of an element differed by 0.01 e in the median, and by about 0.3 e at most, in perchlorates, where our DFT code's match a calculation with all the electrons."}, "notes": ["A Bader charge is not an oxidation state: in a salt it's usually smaller, and in an alloy it also counts how the atoms share the space.", "Our own script averages the atoms' charges, and gives any maximum of the density on a bond between two like atoms of a non-metal or metalloid to those atoms.", "Electrons between the atoms, as in an electride, count as an atom's unless the density has a maximum there.", "The values leave out spin–orbit coupling."], "values": {"mean_charges_e": {"Ru": -0.64, "Ga": 0.55, "Sn": 0.73}, "mean_basin_volumes_Å3": {"Ru": 16.9, "Ga": 11.6, "Sn": 14.4}}, "structure": {"cell": {"a": 6.209}, "sites": [["Ru", "8c", 0.25, 0.25, 0.25], ["Ga", "4a", 0, 0, 0], ["Sn", "4b", 0.5, 0.5, 0.5]], "relaxed_in": "r²SCAN", "starting_structure": "a calculated one from the Alexandria database"}, "ground_state": {"method": "r²SCAN", "program": "our DFT code", "energy_above_hull_meV_per_atom": 20, "magnetic_order": "none"}, "run_times": {"this_property": ["Our DFT code, r²SCAN single point with Bader charges (4 atoms, 15×15×15 k-mesh): 13 s on 4 vCPUs (Intel Xeon)."]}}